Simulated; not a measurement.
{"formula": "PdGeRuO6", "space_group": "P4_2nm", "property": "relaxed structure and formation energy", "method": {"name": "r²SCAN", "program": "dft", "known_error": "On oxides and halides in our tests, it missed measured formation enthalpies by 0.07 eV per atom and volumes by 1% on average. Its competing phases and elements may have used any of our builds. Put on one zero, their energies agreed within 0.13 meV per atom in nine of ten, but about one magnetic run in fifty ended in another state."}, "notes": ["A learned potential took the relaxation's first steps, and DFT finished it. No distortion of lower symmetry was looked for, except any that an order of spins or orbitals brings, so the crystal may be unstable against one.", "The hull is built from a list of measured and predicted phases of these elements, in the same method. Most of those were relaxed by a learned potential and then loosely by DFT, which in a few left the potential's cell as it was.", "In our tests the cohesive energies of 22 transition metals missed by 0.4 eV per atom on average, and a compound carries its elements' errors in proportion.", "A label such as O1 counts that element's sites, in the structure's order.", "Our list of phases has no other structure of this formula, so none was compared.", "Its gap is called direct or indirect in the zone of the magnetic cell, which is twice as large as the crystal's primitive cell and folds its bands.", "The calculation leaves out spin–orbit coupling, which is strong on Ru, and can change or remove the moments, and with them the order and any gap.", "r²SCAN can choose the wrong magnetic order, or give one to a crystal that really has none."], "caution": "Some of these results are doubtful; see the notes after them.", "values": {"formation_energy_eV_per_atom": -1.145, "energy_above_hull_meV_per_atom": 26, "cohesive_energy_eV_per_atom": 4.63, "band_gap_eV": 0.53, "gap_is_direct": true, "least_direct_gap_eV": 0.53, "density_g_per_cm3": 6.8, "volume_Å3_per_atom": 10.21, "magnetic_order": "antiferromagnetic", "kind_of_order_is_decided_in_this_method": true, "net_moment_μB_per_formula_unit": 0.0, "dimensions_of_bonding": 3, "is_polar": true, "nearest_neighbours_Å": {"Ge–O": 1.89, "Ru–O": 1.95, "Pd–O": 1.99}, "neighbours": {"Pd": "6 O (4 at 1.99 and 2 at 2.00 Å) [PdO₆ octahedron, angles 75 to 103°]", "Ge": "6 O (4 at 1.89 and 2 at 1.91 Å) [GeO₆ octahedron, angles 78 to 101°]", "Ru": "6 O (2 at 1.95, 2 at 1.96 and 2 at 1.98 Å) [RuO₆ octahedron, angles 75 to 103°]", "O1": "1 Ge at 1.89 Å, 1 Ru at 1.95 Å and 1 Pd at 1.99 Å", "O2": "1 Ge at 1.89 Å, 1 Ru at 1.96 Å and 1 Pd at 2.00 Å", "O3": "1 Ge at 1.91 Å, 1 Ru at 1.98 Å and 1 Pd at 1.99 Å"}, "shortest_distances_of_other_pairs_Å": {"Ge–Ru": 3.02, "Pd–Ge": 3.03, "Pd–Ru": 3.05}, "lowest_mixture_of_other_formulas": [{"formula": "PdRuO4", "space_group": "P2/m", "share_of_atoms": 0.667, "formation_energy_eV_per_atom": -0.848, "structure_is_from": "OQMD"}, {"formula": "GeO2", "space_group": "P4_2/mnm", "share_of_atoms": 0.333, "formation_energy_eV_per_atom": -1.818, "structure_is_from": "the Materials Project"}], "energy_above_that_mixture_meV_per_atom": 26}, "structure": {"cell": {"a": 4.494, "c": 9.102}, "sites": [["Pd", "2a", 0, 0, 0], ["Ge", "2a", 0, 0, 0.3329], ["Ru", "2a", 0, 0, 0.6648], ["O", "4c", 0.1872, 0.1872, 0.4945], ["O", "4c", 0.1924, 0.1924, 0.1743], ["O", "4c", 0.1997, 0.1997, 0.8313]], "relaxed_in": "r²SCAN", "before_relaxation": {"source": "a calculated one from the Alexandria database", "space_group": "P4_2nm", "cell": {"a": 4.553, "c": 9.259}, "sites": [["Pd", "2a", 0, 0, 0], ["Ge", "2a", 0, 0, 0.3329], ["Ru", "2a", 0, 0, 0.6645], ["O", "4c", 0.1863, 0.1863, 0.4956], ["O", "4c", 0.1956, 0.1956, 0.1746], ["O", "4c", 0.2012, 0.2012, 0.8294]]}}, "notes_on_the_results": {"notes": ["Through its 6 O, Pd shares edges with 1 Ge and 1 Ru, and corners with 4 Ge and 4 Ru. Through its 6 O, Ge shares edges with 1 Pd and 1 Ru, and corners with 4 Pd and 4 Ru. Through its 6 O, Ru shares edges with 1 Pd and 1 Ge, and corners with 4 Pd and 4 Ge.", "The formation energy is relative to fcc Pd (ferromagnetic in r²SCAN, unlike the real metal; the moments lower that metal by about 10 meV per Pd atom), diamond Ge, hcp Ru and O₂ molecules.", "Without a U, the gap in r²SCAN of a compound with moments on an open d shell can be several times too narrow."]}, "run_times": {"relaxation_and_ground_state": ["The learned potential PET-MAD, first guess at the structure, which DFT may not use (18 atoms): 14 s on 4 vCPUs (AMD EPYC).", "r²SCAN single point, 9 runs (18 atoms): from 12 s (100 k-points, light settings) to 37 s (216 k-points, spin-polarised) on 4 vCPUs (AMD EPYC), summing to 3.6 min.", "r²SCAN single point, 8 runs (spin-polarised): from 16 s (18 atoms, 256 k-points) to 38 s (36 atoms, 108 k-points) on 16 vCPUs, summing to 3.0 min.", "r²SCAN relaxation, 2 runs (18 atoms): 8 s (196 k-points, 2 steps) and 15 s (100 k-points, spin-polarised, 7 steps) on 16 vCPUs (AMD EPYC).", "r²SCAN relaxation (18 atoms, 100 k-points, 7 steps): 27 s on 4 vCPUs (AMD EPYC).", "r²SCAN single point with band energies, 2 runs (36 atoms, 108 k-points, spin-polarised): 66 s (bands at 33 k-points) and 2.6 min (bands at 130 k-points) on 16 vCPUs (AMD EPYC).", "Together these used 2.2 vCPU-hours."]}}